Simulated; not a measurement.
{"formula": "YPd2In7", "space_group": "I4/mmm", "property": "Bader charges", "method": {"name": "r²SCAN, with Bader's analysis of the density", "program": "our DFT code", "known_error": "In our tests on over 100 crystals, our DFT code's and VASP's mean charges of an element differed by 0.01 e in the median, and by about 0.3 e at most, in perchlorates, where our DFT code's match a calculation with all the electrons."}, "notes": ["Sites are numbered by element in the order of the structure's list, and are given only where an element's atoms differ by 0.05 e or more.", "A Bader charge is not an oxidation state: in a salt it's usually smaller, and in an alloy it also counts how the atoms share the space.", "Our own script averages the atoms' charges, and gives any maximum of the density on a bond between two like atoms of a non-metal or metalloid to those atoms.", "Electrons between the atoms, as in an electride, count as an atom's unless the density has a maximum there."], "structure": {"cell": {"a": 4.595, "c": 21.618}, "sites": [["Y", "2a", 0, 0, 0], ["Pd", "4e", 0, 0, 0.1732], ["In", "2b", 0, 0, 0.5], ["In", "4d", 0, 0.5, 0.25], ["In", "8g", 0, 0.5, 0.1059]], "relaxed_in": "r²SCAN", "starting_structure": "a calculated one, made by putting other elements into a structure from the Materials Project or the Crystallography Open Database and relaxing it with the learned potential PET-OMat"}, "values": {"mean_charges_e": {"Y": 1.47, "Pd": -0.92, "In": 0.05}, "charges_of_unlike_sites_e": {"In1": -0.51, "In2": 0.44, "In3": 0.0}, "mean_basin_volumes_Å3": {"Y": 16.9, "Pd": 21.8, "In": 23.9}}, "ground_state": {"method": "r²SCAN", "program": "our DFT code", "energy_above_hull_meV_per_atom": 0, "magnetic_order": "none"}, "run_times": {"this_property": ["Our DFT code, r²SCAN single point with Bader charges (10 atoms, 512 k-points): 34 s on 4 vCPUs (AMD EPYC)."]}}